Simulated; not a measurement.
{"material": "Zr₃In on InGaAs₂(001)", "family": "metallic compounds on III–V and II–VI semiconductors", "design": {"semiconductor": "InGaAs2", "face": "(001)", "contact": "Zr3In"}, "name": "Zr₃In on InGaAs₂(001)", "semiconductor": "InGaAs2", "semiconductor_face": "(001)", "contact": "Zr3In", "contact_structure": "relaxed from COD 1539279", "contact_space_group": "Pm-3m", "spin": "none, so any magnetic order is left out", "terminating_element": null, "segregated_element": null, "method": "Periodic cells of alternating semiconductor and contact, each with two interfaces and its own orientation of the contact, which takes the strain. The learned potential PET-MAD chose each cell's endings and arrangement. Our DFT code then relaxed all but the semiconductor's middle in r²SCAN (PAW, 480 eV). A barrier joins r²SCAN's Fermi level to the bulk's HSE06 band edges through the electrostatic potential in that middle, with spin–orbit coupling in the valence edge. It and the interface energy are means of the cell's two interfaces. The interface energy is against the bulk semiconductor and the strained contact, whose strain energy is the learned potential's, at the chemical potentials given, which are in the middle of any range that is left free, and against the pure element for any added atoms. That with no reservoir has each cell at the potentials that favour it least, of those that the two crystals allow with the difference between the two mixed elements held as given. A relaxation has settled once its forces are under 0.12 eV/Å and the next step promises under 0.03 eV, or once they are under 0.35 eV/Å and two steps have gained under 0.03 eV.", "check_against_measurements": {"summary": "This method failed its comparison with measurements on such contacts. Against 47 published barriers of cleanly laid contacts on III–V crystals, nearly all pure metals and two on an antimony-covered face, it was 0.30 eV off (root mean square), and 0.19 eV too low on average. The difference between two contacts on one crystal was 0.22 eV off, which is worse than the 0.17 eV of predicting none, though the difference between two semiconductors under one metal did beat that. These compounds, the ordered alloys and interface energies are unchecked. So these values are this method's, and aren't known to be a real contact's.", "properties": {}}, "notes": ["arsenic's chemical potential is against its layers as r²SCAN relaxed them, which lie much further apart than in grey arsenic", "every interface is clean and at 0 K; the search lets the outer 3 to 4 Å of each crystal mix, which for a reactive metal can take up most or all of the contact, as that may be only 11 Å thick", "the search is short and can miss the lowest arrangement, and the barriers have no image lowering or band bending", "the k-mesh is shifted to leave out the zone's centre, so states at a band's very edge aren't sampled; a negative barrier means that the Fermi level lies in the band, and its size is rough", "VASP supplied the band edges' small steps from the k-mesh to the true extrema, and the spin–orbit shift", "the two mixed elements' chemical potentials differ as the energies of formation of InAs and GaAs do, or as nearly as the contact allows", "InGaAs₂ is an ordered crystal, which stands for the alloy with equal parts"], "caution": "Some of these results are doubtful; see the notes after them.", "electron_barrier_eV": -0.18, "hole_barrier_eV": 0.7, "hse06_band_gap_eV": 0.52, "interface_energy_J_per_m2": -0.45, "interface_energy_with_no_reservoir_J_per_m2": -0.21, "values_are": "means over the cells", "cells_without_a_result": 0, "barrier_standard_error_eV": 0.11, "barrier_standard_error_is": "from the difference between a cell's two interfaces", "chemical_potentials_against_the_elements_eV": {"In": -0.36, "Ga": -0.49, "As": -0.36, "Zr": -0.29}, "cells": [{"contact_face": "(100)", "contact_strains_percent": [4.0, 4.0], "area_angstrom2": 86.3, "formula": "As45Ga19In33Zr47", "electron_barrier_eV": -0.18, "hole_barrier_eV": 0.7, "interface_energy_J_per_m2": -0.6, "rough_electron_barriers_at_the_semiconductors_upper_and_lower_faces_from_the_field_in_its_middle_eV": [-0.5, 0.14], "depth_of_the_deepest_atom_whose_bonding_differs_from_the_bulks_angstrom": 3.4, "k_mesh": [4, 4, 1], "largest_force_eV_per_angstrom": 0.067, "relaxation_settled": true, "thickest_mixed_layer_angstrom": 3.2, "contact_atoms": 60, "contact_atoms_over_3.6_angstrom_from_the_semiconductors": 31, "structure_from_the_learned_potential": {"lattice_angstrom": [[4.154, 8.308, 0.0], [-8.308, 4.154, 0.0], [4.605, -1.286, 39.804]], "species": ["Zr", "Zr", "Zr", "Zr", "Zr", "Zr", "Zr", "Zr", "As", "As", "As", "As", "As", "In", "Zr", "Zr", "Zr", "Zr", "In", "Zr", "In", "In", "As", "As", "As", "As", "As", "In", "In", "Ga", "Ga", "Ga", "Ga", "Ga", "As", "As", "As", "As", "As", "In", "In", "In", "In", "In", "As", "As", "As", "As", "As", "Ga", "Ga", "Ga", "Ga", "Ga", "As", "As", "As", "As", "As", "In", "In", "In", "In", "In", "As", "As", "As", "As", "As", "Ga", "Ga", "Ga", "Ga", "Ga", "As", "As", "As", "As", "As", "In", "In", "In", "In", "In", "As", "As", "As", "As", "As", "Zr", "Ga", "Ga", "Ga", "As", "Zr", "Zr", "Zr", "As", "Zr", "Zr", "As", "As", "As", "Ga", "Zr", "Zr", "Zr", "Zr", "In", "In", "In", "In", "Zr", "Zr", "Zr", "Zr", "Zr", "Zr", "Zr", "Zr", "Zr", "Zr", "Zr", "Zr", "In", "In", "In", "In", "Zr", "Zr", "Zr", "Zr", "Zr", "Zr", "Zr", "Zr", "Zr", "Zr", "Zr", "Zr", "In", "In", "In", "In"], "cartesian_positions_angstrom": [[-1.988, 2.226, -14.934], [-0.114, 6.276, -14.684], [-5.402, 11.603, -14.643], [-0.761, 9.3, -14.703], [-4.095, 8.199, -14.74], [-3.066, 5.17, -14.582], [-7.258, 7.546, -14.37], [-6.068, 4.424, -13.918], [-3.105, 10.408, -13.908], [-8.564, 5.472, -13.074], [-3.725, 2.952, -12.955], [1.662, 5.876, -12.683], [-5.004, 6.672, -12.873], [-1.841, 6.884, -12.279], [1.191, 8.676, -12.19], [-1.293, 3.729, -11.909], [-1.627, 9.836, -11.671], [-4.403, 11.347, -11.59], [-4.013, 8.383, -10.691], [-6.781, 6.428, -10.849], [1.42, 6.325, -9.906], [-3.322, 4.587, -9.747], [-1.067, 1.323, -10.53], [-0.198, 8.502, -9.778], [-6.026, 3.981, -10.924], [-0.003, 4.243, -9.566], [-4.83, 6.683, -8.872], [-1.868, 10.63, -8.68], [3.649, 6.741, -8.211], [-4.049, 3.545, -7.215], [-4.229, 8.404, -7.207], [0.14, 0.889, -7.179], [0.03, 3.398, -7.244], [0.068, 9.089, -7.242], [-6.138, 4.194, -5.922], [1.992, 4.148, -5.902], [2.119, 8.304, -6.034], [-2.007, 4.112, -5.975], [-2.045, 8.292, -5.998], [-2.077, 10.385, -4.323], [-6.231, 6.231, -4.323], [2.077, 6.231, -4.323], [-2.077, 2.077, -4.323], [-2.077, 6.231, -4.323], [-4.154, 2.077, -2.726], [-4.154, 6.231, -2.726], [-4.154, 10.385, -2.726], [0.0, 2.077, -2.726], [0.0, 6.231, -2.726], [-4.154, 4.154, -1.363], [-4.154, 8.308, -1.363], [0.0, 0.0, -1.363], [0.0, 4.154, -1.363], [0.0, 8.308, -1.363], [-6.231, 4.154, 0.0], [2.077, 4.154, 0.0], [2.077, 8.308, 0.0], [-2.077, 4.154, 0.0], [-2.077, 8.308, 0.0], [-2.077, 10.385, 1.597], [-6.231, 6.231, 1.597], [2.077, 6.231, 1.597], [-2.077, 2.077, 1.597], [-2.077, 6.231, 1.597], [-4.154, 2.077, 3.195], [-4.154, 6.231, 3.195], [-4.154, 10.385, 3.195], [0.0, 2.077, 3.195], [0.0, 6.231, 3.195], [-4.154, 4.154, 4.557], [-4.154, 8.308, 4.557], [0.0, 0.0, 4.557], [0.0, 4.154, 4.557], [0.0, 8.308, 4.557], [-6.244, 4.054, 5.928], [2.076, 4.085, 5.949], [2.083, 8.373, 5.951], [-2.068, 4.226, 5.942], [-2.082, 8.238, 5.949], [-2.238, 10.282, 7.528], [1.941, 6.259, 7.43], [-6.203, 6.076, 7.514], [-1.986, 2.18, 7.53], [-2.126, 6.232, 7.649], [-4.201, 2.214, 8.969], [-4.31, 10.24, 9.201], [0.086, 2.311, 9.212], [-4.186, 6.466, 9.348], [-0.021, 6.109, 9.351], [1.983, 4.214, 9.742], [3.197, 8.315, 10.012], [0.729, 8.471, 9.991], [-4.403, 4.251, 10.337], [-6.662, 3.511, 11.307], [-4.041, 9.522, 11.947], [0.486, 1.811, 11.927], [-2.708, 5.688, 12.127], [-1.772, 8.118, 11.592], [-0.338, 10.351, 12.14], [0.55, 6.81, 12.159], [1.73, 4.247, 12.353], [-1.915, 3.026, 12.353], [3.113, 7.767, 12.562], [-5.27, 4.924, 12.817], [-0.434, 4.605, 14.22], [-4.955, 7.156, 14.314], [-2.869, 11.432, 14.249], [1.842, 9.286, 14.348], [-1.612, 8.14, 14.344], [-3.589, 3.892, 14.637], [2.516, 6.034, 14.705], [0.548, 1.858, 14.932], [-0.572, 10.15, 16.53], [3.591, 8.101, 16.773], [-2.603, 6.08, 16.495], [1.55, 3.983, 16.759], [-3.63, 9.159, 16.544], [0.422, 7.094, 16.536], [-5.689, 4.962, 16.722], [-1.6, 2.958, 16.772], [-2.604, 11.196, 18.794], [1.482, 9.145, 18.764], [-4.654, 7.087, 18.76], [-0.562, 5.056, 18.764], [-1.583, 8.123, 18.703], [2.56, 6.051, 18.774], [-3.673, 3.965, 18.751], [0.522, 1.874, 18.802], [-0.52, 10.178, 20.906], [3.576, 8.136, 20.892], [-2.6, 6.044, 20.864], [1.516, 3.974, 20.862], [-3.647, 9.134, 20.888], [0.46, 7.093, 20.908], [-5.698, 5.002, 20.884], [-1.599, 2.95, 20.849], [-2.628, 11.227, 22.899], [1.555, 9.232, 23.09], [-4.655, 7.089, 22.94], [-0.6, 4.96, 23.048], [-1.571, 8.098, 23.088], [2.526, 6.036, 23.013], [-3.563, 3.954, 23.064], [0.426, 1.933, 23.008]]}, "structure_relaxed_in_r2scan": {"lattice_angstrom": [[4.154, 8.308, 0.0], [-8.308, 4.154, 0.0], [4.551, -1.238, 39.838]], "species": ["Zr", "Zr", "Zr", "Zr", "Zr", "Zr", "Zr", "Zr", "As", "As", "As", "As", "As", "In", "Zr", "Zr", "Zr", "Zr", "In", "Zr", "In", "In", "As", "As", "As", "As", "As", "In", "In", "Ga", "Ga", "Ga", "Ga", "Ga", "As", "As", "As", "As", "As", "In", "In", "In", "In", "In", "As", "As", "As", "As", "As", "Ga", "Ga", "Ga", "Ga", "Ga", "As", "As", "As", "As", "As", "In", "In", "In", "In", "In", "As", "As", "As", "As", "As", "Ga", "Ga", "Ga", "Ga", "Ga", "As", "As", "As", "As", "As", "In", "In", "In", "In", "In", "As", "As", "As", "As", "As", "Zr", "Ga", "Ga", "Ga", "As", "Zr", "Zr", "Zr", "As", "Zr", "Zr", "As", "As", "As", "Ga", "Zr", "Zr", "Zr", "Zr", "In", "In", "In", "In", "Zr", "Zr", "Zr", "Zr", "Zr", "Zr", "Zr", "Zr", "Zr", "Zr", "Zr", "Zr", "In", "In", "In", "In", "Zr", "Zr", "Zr", "Zr", "Zr", "Zr", "Zr", "Zr", "Zr", "Zr", "Zr", "Zr", "In", "In", "In", "In"], "cartesian_positions_angstrom": [[-1.95, 2.159, -14.841], [-0.038, 6.106, -14.718], [-5.366, 11.566, -14.692], [-0.723, 9.167, -14.658], [-4.098, 8.046, -14.527], [-3.011, 5.057, -14.548], [-7.231, 7.361, -14.379], [-6.059, 4.36, -14.295], [-3.058, 10.347, -13.853], [-8.51, 5.346, -12.988], [-3.798, 2.869, -12.88], [1.764, 5.784, -12.754], [-5.069, 6.337, -12.756], [-1.686, 6.902, -12.414], [1.244, 8.61, -12.142], [-1.334, 3.434, -11.73], [-1.639, 9.798, -11.596], [-4.375, 11.252, -11.626], [-4.221, 8.264, -10.842], [-6.826, 5.998, -10.715], [1.585, 6.297, -9.858], [-2.757, 5.339, -10.096], [-1.139, 1.136, -10.219], [-0.486, 8.151, -9.775], [-6.34, 3.506, -9.966], [0.272, 4.071, -9.584], [-4.73, 6.395, -8.689], [0.508, 10.819, -9.238], [4.18, 6.609, -8.421], [-4.239, 4.285, -7.177], [-4.192, 8.399, -7.267], [-0.112, 0.794, -7.279], [0.019, 3.346, -7.237], [-0.02, 8.781, -7.277], [-6.339, 4.171, -5.901], [2.023, 4.145, -5.922], [2.018, 8.321, -5.959], [-2.053, 4.17, -5.972], [-2.071, 8.3, -5.96], [-2.077, 10.385, -4.323], [-6.231, 6.231, -4.323], [2.077, 6.231, -4.323], [-2.077, 2.077, -4.323], [-2.077, 6.231, -4.323], [-4.154, 2.077, -2.726], [-4.154, 6.231, -2.726], [-4.154, 10.385, -2.726], [0.0, 2.077, -2.726], [0.0, 6.231, -2.726], [-4.154, 4.154, -1.363], [-4.154, 8.308, -1.363], [0.0, 0.0, -1.363], [0.0, 4.154, -1.363], [0.0, 8.308, -1.363], [-6.231, 4.154, 0.0], [2.077, 4.154, 0.0], [2.077, 8.308, 0.0], [-2.077, 4.154, 0.0], [-2.077, 8.308, 0.0], [-2.077, 10.385, 1.597], [-6.231, 6.231, 1.597], [2.077, 6.231, 1.597], [-2.077, 2.077, 1.597], [-2.077, 6.231, 1.597], [-4.154, 2.077, 3.195], [-4.154, 6.231, 3.195], [-4.154, 10.385, 3.195], [0.0, 2.077, 3.195], [0.0, 6.231, 3.195], [-4.154, 4.154, 4.557], [-4.154, 8.308, 4.557], [0.0, 0.0, 4.557], [0.0, 4.154, 4.557], [0.0, 8.308, 4.557], [-6.248, 4.054, 5.902], [2.07, 4.125, 5.904], [2.09, 8.414, 5.922], [-2.065, 4.238, 5.946], [-2.071, 8.267, 5.949], [-2.177, 10.314, 7.563], [2.023, 6.3, 7.394], [-6.156, 6.11, 7.432], [-1.999, 2.197, 7.569], [-2.086, 6.261, 7.67], [-4.187, 2.274, 9.06], [-4.266, 10.225, 9.188], [0.149, 2.35, 9.159], [-4.234, 6.484, 9.233], [0.082, 6.201, 9.293], [1.978, 4.229, 9.734], [3.361, 8.367, 9.907], [0.919, 8.512, 10.036], [-4.314, 4.358, 10.441], [-6.626, 3.437, 11.413], [-4.004, 9.483, 11.981], [0.518, 1.754, 11.897], [-2.647, 5.623, 12.415], [-1.795, 8.015, 11.613], [-0.276, 10.253, 12.07], [0.538, 6.779, 12.181], [1.743, 4.2, 12.318], [-1.854, 2.948, 12.285], [3.043, 7.768, 12.46], [-5.278, 4.942, 12.888], [-0.409, 4.525, 14.243], [-5.017, 7.182, 14.369], [-2.925, 11.405, 14.231], [1.844, 9.246, 14.364], [-1.626, 8.127, 14.362], [-3.625, 3.78, 14.664], [2.487, 6.042, 14.702], [0.54, 1.798, 14.932], [-0.591, 10.115, 16.583], [3.591, 8.038, 16.809], [-2.629, 6.017, 16.494], [1.526, 3.946, 16.785], [-3.653, 9.151, 16.581], [0.399, 7.046, 16.558], [-5.722, 4.862, 16.766], [-1.634, 2.927, 16.8], [-2.626, 11.125, 18.902], [1.458, 9.096, 18.778], [-4.665, 7.048, 18.751], [-0.61, 5.009, 18.826], [-1.611, 8.079, 18.74], [2.538, 6.001, 18.804], [-3.696, 3.92, 18.806], [0.486, 1.827, 18.812], [-0.499, 10.095, 20.974], [3.501, 8.109, 20.936], [-2.642, 6.017, 20.894], [1.502, 3.91, 20.877], [-3.7, 9.084, 20.936], [0.456, 7.031, 20.925], [-5.732, 4.982, 20.917], [-1.611, 2.888, 20.891], [-2.673, 11.196, 22.938], [1.511, 9.109, 23.19], [-4.677, 7.018, 22.997], [-0.604, 4.959, 23.109], [-1.584, 8.039, 23.142], [2.498, 5.982, 23.095], [-3.595, 3.928, 23.102], [0.4, 1.889, 23.084]]}}, {"contact_face": "(110)", "contact_strains_percent": [-1.3, -7.0], "area_angstrom2": 103.5, "formula": "As54Ga24In41Zr59", "electron_barrier_eV": -0.1, "hole_barrier_eV": 0.61, "interface_energy_J_per_m2": -0.36, "rough_electron_barriers_at_the_semiconductors_upper_and_lower_faces_from_the_field_in_its_middle_eV": [-0.18, -0.01], "depth_of_the_deepest_atom_whose_bonding_differs_from_the_bulks_angstrom": 4.4, "k_mesh": [4, 2, 1], "largest_force_eV_per_angstrom": 0.095, "relaxation_settled": true, "thickest_mixed_layer_angstrom": 2.0, "contact_atoms": 75, "contact_atoms_over_3.6_angstrom_from_the_semiconductors": 43, "structure_from_the_learned_potential": {"lattice_angstrom": [[8.308, 0.0, 0.0], [0.0, 12.462, 0.0], [1.493, -3.42, 40.649]], "species": ["In", "Zr", "Zr", "Zr", "Zr", "In", "In", "In", "Zr", "Zr", "Zr", "Zr", "Zr", "Zr", "Zr", "Zr", "As", "As", "As", "As", "As", "As", "Zr", "In", "As", "In", "In", "In", "In", "As", "As", "As", "As", "As", "In", "In", "Ga", "Ga", "Ga", "Ga", "Ga", "Ga", "As", "As", "As", "As", "As", "As", "In", "In", "In", "In", "In", "In", "As", "As", "As", "As", "As", "As", "Ga", "Ga", "Ga", "Ga", "Ga", "Ga", "As", "As", "As", "As", "As", "As", "In", "In", "In", "In", "In", "In", "As", "As", "As", "As", "As", "As", "Ga", "Ga", "Ga", "Ga", "Ga", "Ga", "As", "As", "As", "As", "As", "As", "In", "In", "In", "In", "In", "In", "As", "As", "As", "As", "As", "As", "Ga", "Ga", "Ga", "Ga", "Zr", "Ga", "Zr", "Ga", "As", "As", "As", "As", "As", "As", "Zr", "Zr", "Zr", "Zr", "Zr", "Zr", "Zr", "Zr", "In", "In", "In", "Zr", "Zr", "Zr", "In", "Zr", "Zr", "Zr", "Zr", "Zr", "Zr", "Zr", "Zr", "Zr", "In", "In", "In", "In", "Zr", "Zr", "Zr", "Zr", "Zr", "Zr", "Zr", "Zr", "Zr", "Zr", "Zr", "Zr", "In", "In", "In", "In", "Zr", "Zr", "Zr", "Zr", "Zr", "Zr", "Zr", "Zr", "Zr", "Zr", "Zr", "Zr"], "cartesian_positions_angstrom": [[3.369, 10.378, -15.503], [3.314, 7.249, -15.433], [3.318, 1.033, -15.444], [7.446, 7.256, -15.383], [7.44, 1.026, -15.397], [7.428, 10.377, -15.39], [3.319, 4.135, -15.208], [7.461, 4.135, -15.208], [1.315, 8.887, -13.804], [1.31, 11.876, -13.835], [5.34, 11.873, -13.604], [5.34, 8.87, -13.596], [1.221, 5.735, -13.329], [1.219, 2.552, -13.334], [5.409, 5.747, -13.306], [5.409, 2.533, -13.307], [3.29, 7.463, -12.624], [3.284, 0.819, -12.622], [7.551, 7.663, -12.52], [7.545, 0.628, -12.53], [7.428, 4.143, -12.284], [3.268, 4.14, -12.281], [7.754, 10.39, -11.617], [2.59, 10.447, -11.533], [5.195, 10.359, -11.319], [6.345, 6.093, -10.391], [6.334, 2.211, -10.392], [2.174, 6.035, -10.378], [2.165, 2.267, -10.376], [8.248, 10.384, -8.764], [4.227, 6.178, -8.732], [4.22, 2.15, -8.728], [0.059, 2.085, -8.72], [0.067, 6.228, -8.719], [2.751, 10.406, -8.652], [5.594, 10.395, -8.587], [-0.009, 0.044, -7.322], [8.328, 4.158, -7.315], [8.294, 8.268, -7.317], [4.156, 12.582, -7.371], [4.177, 4.165, -7.292], [4.139, 8.208, -7.373], [6.223, 0.014, -5.936], [6.256, 4.154, -5.933], [6.211, 8.296, -5.939], [2.078, 12.463, -5.95], [2.091, 4.154, -5.934], [2.071, 8.306, -5.946], [6.231, 10.385, -4.323], [6.231, 2.077, -4.323], [6.231, 6.231, -4.323], [2.077, 10.385, -4.323], [2.077, 2.077, -4.323], [2.077, 6.231, -4.323], [0.0, 10.385, -2.726], [8.308, 2.077, -2.726], [8.308, 6.231, -2.726], [4.154, 10.385, -2.726], [4.154, 2.077, -2.726], [4.154, 6.231, -2.726], [0.0, 0.0, -1.363], [8.308, 4.154, -1.363], [8.308, 8.308, -1.363], [4.154, 12.462, -1.363], [4.154, 4.154, -1.363], [4.154, 8.308, -1.363], [6.231, 0.0, 0.0], [6.231, 4.154, 0.0], [6.231, 8.308, 0.0], [2.077, 12.462, 0.0], [2.077, 4.154, 0.0], [2.077, 8.308, 0.0], [6.231, 10.385, 1.597], [6.231, 2.077, 1.597], [6.231, 6.231, 1.597], [2.077, 10.385, 1.597], [2.077, 2.077, 1.597], [2.077, 6.231, 1.597], [0.0, 10.385, 3.195], [8.308, 2.077, 3.195], [8.308, 6.231, 3.195], [4.154, 10.385, 3.195], [4.154, 2.077, 3.195], [4.154, 6.231, 3.195], [0.0, 0.0, 4.557], [8.308, 4.154, 4.557], [8.308, 8.308, 4.557], [4.154, 12.462, 4.557], [4.154, 4.154, 4.557], [4.154, 8.308, 4.557], [6.225, 0.011, 5.914], [6.221, 4.128, 5.895], [6.232, 8.335, 5.919], [2.084, 12.517, 5.967], [2.079, 4.058, 5.955], [2.09, 8.315, 5.967], [6.19, 6.221, 7.419], [2.081, 6.164, 7.457], [6.348, 10.404, 7.503], [6.162, 2.085, 7.511], [2.159, 10.437, 7.533], [2.127, 2.052, 7.72], [4.275, 10.403, 9.137], [8.191, 2.163, 9.155], [0.091, 10.403, 9.152], [8.173, 6.21, 9.183], [4.248, 5.99, 9.227], [4.256, 2.133, 9.324], [7.694, 0.037, 10.306], [5.064, 12.448, 10.376], [3.808, 8.404, 10.509], [7.578, 8.41, 10.507], [2.074, 6.176, 10.655], [7.558, 4.074, 10.708], [4.493, 3.889, 11.52], [1.491, 3.708, 11.826], [4.756, 10.138, 12.417], [0.732, 0.918, 12.494], [0.628, 10.127, 12.458], [4.768, 6.543, 12.584], [4.736, 1.198, 12.624], [0.659, 6.86, 12.768], [6.813, 11.746, 13.183], [6.768, 8.499, 13.241], [2.782, 8.482, 13.278], [2.744, 11.678, 13.387], [7.015, 2.393, 13.527], [6.963, 5.298, 13.5], [2.671, 5.325, 13.849], [2.643, 2.32, 13.852], [0.619, 10.063, 15.219], [4.81, 10.075, 15.24], [4.875, 3.819, 15.37], [0.576, 0.719, 15.387], [4.842, 6.929, 15.392], [4.86, 0.723, 15.424], [0.588, 3.83, 15.496], [0.604, 6.942, 15.477], [2.756, 5.344, 17.037], [2.713, 11.635, 16.896], [6.848, 5.384, 17.053], [6.877, 11.619, 16.942], [2.741, 2.291, 17.067], [2.731, 8.51, 16.883], [6.864, 2.261, 17.078], [6.862, 8.52, 16.918], [0.651, 0.699, 18.664], [0.654, 6.962, 18.633], [4.796, 0.692, 18.673], [4.794, 6.972, 18.639], [0.64, 3.829, 18.731], [0.655, 10.064, 18.549], [4.808, 3.823, 18.743], [4.786, 10.07, 18.568], [2.725, 2.247, 20.379], [2.72, 8.537, 20.266], [6.877, 2.243, 20.385], [6.882, 8.541, 20.266], [2.721, 11.622, 20.318], [2.726, 5.389, 20.33], [6.88, 11.621, 20.322], [6.878, 5.389, 20.33], [0.652, 10.096, 21.97], [0.653, 3.806, 22.018], [4.798, 10.088, 21.971], [4.799, 3.813, 22.021], [0.654, 0.716, 22.073], [0.64, 6.956, 21.914], [4.796, 0.716, 22.077], [4.815, 6.958, 21.931], [2.719, 11.633, 23.739], [2.701, 5.422, 23.607], [6.885, 11.64, 23.724], [6.905, 5.387, 23.604], [2.702, 8.493, 23.572], [2.719, 2.26, 23.769], [6.904, 8.524, 23.571], [6.886, 2.254, 23.755]]}, "structure_relaxed_in_r2scan": {"lattice_angstrom": [[8.308, 0.0, 0.0], [0.0, 12.462, 0.0], [1.076, -3.423, 40.593]], "species": ["In", "Zr", "Zr", "Zr", "Zr", "In", "In", "In", "Zr", "Zr", "Zr", "Zr", "Zr", "Zr", "Zr", "Zr", "As", "As", "As", "As", "As", "As", "Zr", "In", "As", "In", "In", "In", "In", "As", "As", "As", "As", "As", "In", "In", "Ga", "Ga", "Ga", "Ga", "Ga", "Ga", "As", "As", "As", "As", "As", "As", "In", "In", "In", "In", "In", "In", "As", "As", "As", "As", "As", "As", "Ga", "Ga", "Ga", "Ga", "Ga", "Ga", "As", "As", "As", "As", "As", "As", "In", "In", "In", "In", "In", "In", "As", "As", "As", "As", "As", "As", "Ga", "Ga", "Ga", "Ga", "Ga", "Ga", "As", "As", "As", "As", "As", "As", "In", "In", "In", "In", "In", "In", "As", "As", "As", "As", "As", "As", "Ga", "Ga", "Ga", "Ga", "Zr", "Ga", "Zr", "Ga", "As", "As", "As", "As", "As", "As", "Zr", "Zr", "Zr", "Zr", "Zr", "Zr", "Zr", "Zr", "In", "In", "In", "Zr", "Zr", "Zr", "In", "Zr", "Zr", "Zr", "Zr", "Zr", "Zr", "Zr", "Zr", "Zr", "In", "In", "In", "In", "Zr", "Zr", "Zr", "Zr", "Zr", "Zr", "Zr", "Zr", "Zr", "Zr", "Zr", "Zr", "In", "In", "In", "In", "Zr", "Zr", "Zr", "Zr", "Zr", "Zr", "Zr", "Zr", "Zr", "Zr", "Zr", "Zr"], "cartesian_positions_angstrom": [[3.783, 10.383, -15.541], [3.752, 7.313, -15.542], [3.739, 0.979, -15.58], [7.799, 7.29, -15.507], [7.812, 0.998, -15.54], [7.789, 10.378, -15.395], [3.744, 4.136, -15.231], [7.804, 4.134, -15.232], [1.711, 8.864, -13.952], [1.712, 11.9, -13.97], [5.712, 11.871, -13.664], [5.711, 8.901, -13.626], [1.577, 5.726, -13.337], [1.576, 2.568, -13.348], [5.816, 5.779, -13.226], [5.815, 2.518, -13.24], [3.652, 7.462, -12.684], [3.652, 0.841, -12.719], [7.94, 7.691, -12.644], [7.94, 0.614, -12.67], [7.83, 4.148, -12.398], [3.673, 4.149, -12.422], [8.122, 10.382, -11.736], [3.084, 10.381, -11.782], [5.619, 10.413, -11.273], [6.25, 6.172, -10.344], [6.238, 2.129, -10.356], [2.058, 6.086, -10.406], [2.055, 2.219, -10.413], [8.232, 10.384, -8.791], [4.118, 6.149, -8.704], [4.114, 2.155, -8.707], [-0.01, 2.079, -8.674], [-0.002, 6.23, -8.665], [2.668, 10.389, -8.874], [5.534, 10.384, -8.525], [-0.049, 0.023, -7.294], [8.258, 4.152, -7.288], [8.262, 8.288, -7.29], [4.059, 12.543, -7.428], [4.103, 4.152, -7.284], [4.063, 8.225, -7.43], [6.155, 0.01, -5.937], [6.188, 4.154, -5.918], [6.156, 8.299, -5.936], [2.049, 12.463, -5.928], [2.034, 4.154, -5.915], [2.053, 8.309, -5.929], [6.231, 10.385, -4.323], [6.231, 2.077, -4.323], [6.231, 6.231, -4.323], [2.077, 10.385, -4.323], [2.077, 2.077, -4.323], [2.077, 6.231, -4.323], [0.0, 10.385, -2.726], [8.308, 2.077, -2.726], [8.308, 6.231, -2.726], [4.154, 10.385, -2.726], [4.154, 2.077, -2.726], [4.154, 6.231, -2.726], [0.0, 0.0, -1.363], [8.308, 4.154, -1.363], [8.308, 8.308, -1.363], [4.154, 12.462, -1.363], [4.154, 4.154, -1.363], [4.154, 8.308, -1.363], [6.231, 0.0, 0.0], [6.231, 4.154, 0.0], [6.231, 8.308, 0.0], [2.077, 12.462, 0.0], [2.077, 4.154, 0.0], [2.077, 8.308, 0.0], [6.231, 10.385, 1.597], [6.231, 2.077, 1.597], [6.231, 6.231, 1.597], [2.077, 10.385, 1.597], [2.077, 2.077, 1.597], [2.077, 6.231, 1.597], [0.0, 10.385, 3.195], [8.308, 2.077, 3.195], [8.308, 6.231, 3.195], [4.154, 10.385, 3.195], [4.154, 2.077, 3.195], [4.154, 6.231, 3.195], [0.0, 0.0, 4.557], [8.308, 4.154, 4.557], [8.308, 8.308, 4.557], [4.154, 12.462, 4.557], [4.154, 4.154, 4.557], [4.154, 8.308, 4.557], [6.225, 0.013, 5.909], [6.233, 4.142, 5.885], [6.232, 8.319, 5.912], [2.077, 12.528, 5.944], [2.077, 4.066, 5.949], [2.094, 8.294, 5.958], [6.247, 6.218, 7.452], [2.108, 6.154, 7.501], [6.325, 10.393, 7.494], [6.182, 2.098, 7.505], [2.111, 10.436, 7.496], [2.135, 2.056, 7.723], [4.223, 10.496, 9.089], [8.2, 2.172, 9.169], [0.068, 10.377, 9.14], [8.244, 6.193, 9.213], [4.265, 5.858, 9.177], [4.262, 2.174, 9.312], [7.727, 0.024, 10.298], [5.065, 12.512, 10.363], [3.632, 8.598, 10.503], [7.563, 8.351, 10.486], [2.23, 6.198, 10.706], [7.318, 4.1, 10.648], [4.431, 3.946, 11.564], [1.175, 3.787, 12.023], [4.711, 10.148, 12.437], [0.708, 0.932, 12.537], [0.591, 10.18, 12.57], [4.689, 6.6, 12.575], [4.692, 1.24, 12.639], [0.67, 6.866, 12.748], [6.726, 11.81, 12.98], [6.753, 8.487, 13.17], [2.745, 8.571, 13.324], [2.742, 11.722, 13.526], [6.969, 2.434, 13.492], [6.897, 5.332, 13.461], [2.662, 5.343, 13.877], [2.604, 2.307, 13.898], [0.54, 10.067, 15.266], [4.866, 10.088, 15.244], [4.861, 3.826, 15.291], [0.393, 0.73, 15.443], [4.901, 6.942, 15.416], [5.018, 0.734, 15.447], [0.532, 3.848, 15.432], [0.49, 6.957, 15.486], [2.718, 5.367, 16.965], [2.71, 11.693, 16.808], [6.826, 5.372, 17.069], [6.85, 11.606, 17.1], [2.713, 2.263, 16.984], [2.724, 8.477, 16.782], [6.841, 2.306, 17.127], [6.832, 8.51, 17.013], [0.652, 0.71, 18.639], [0.655, 6.957, 18.59], [4.748, 0.715, 18.652], [4.739, 6.964, 18.591], [0.716, 3.832, 18.683], [0.729, 10.054, 18.488], [4.673, 3.83, 18.715], [4.669, 10.082, 18.574], [2.696, 2.249, 20.333], [2.688, 8.514, 20.236], [6.856, 2.267, 20.29], [6.859, 8.546, 20.173], [2.699, 11.646, 20.276], [2.706, 5.423, 20.304], [6.857, 11.615, 20.25], [6.845, 5.375, 20.212], [0.638, 10.105, 21.873], [0.629, 3.812, 21.93], [4.766, 10.092, 21.878], [4.772, 3.808, 21.936], [0.603, 0.733, 21.948], [0.576, 6.959, 21.794], [4.788, 0.716, 21.969], [4.833, 6.955, 21.823], [2.691, 11.622, 23.691], [2.684, 5.419, 23.491], [6.854, 11.609, 23.587], [6.878, 5.378, 23.468], [2.673, 8.488, 23.448], [2.687, 2.28, 23.741], [6.886, 8.551, 23.432], [6.857, 2.282, 23.643]]}}, {"contact_face": "(110)", "contact_strains_percent": [-1.3, -7.0], "area_angstrom2": 103.5, "formula": "As52Ga24In40Zr57", "electron_barrier_eV": -0.28, "hole_barrier_eV": 0.8, "interface_energy_J_per_m2": -0.39, "rough_electron_barriers_at_the_semiconductors_upper_and_lower_faces_from_the_field_in_its_middle_eV": [-0.34, -0.22], "depth_of_the_deepest_atom_whose_bonding_differs_from_the_bulks_angstrom": 4.5, "k_mesh": [4, 2, 1], "largest_force_eV_per_angstrom": 0.067, "relaxation_settled": true, "thickest_mixed_layer_angstrom": 4.5, "contact_atoms": 73, "contact_atoms_over_3.6_angstrom_from_the_semiconductors": 35, "structure_from_the_learned_potential": {"lattice_angstrom": [[4.154, 4.154, 0.0], [-12.462, 12.462, 0.0], [-6.299, 3.806, 38.967]], "species": ["Zr", "Zr", "Zr", "Zr", "Zr", "Zr", "Zr", "Zr", "In", "In", "In", "In", "Zr", "Zr", "Zr", "Zr", "As", "As", "Zr", "Zr", "Zr", "Zr", "As", "As", "As", "As", "In", "Zr", "Zr", "Zr", "Zr", "In", "In", "In", "In", "In", "As", "As", "As", "As", "As", "As", "Ga", "Ga", "Ga", "Ga", "Ga", "Ga", "As", "As", "As", "As", "As", "As", "In", "In", "In", "In", "In", "In", "As", "As", "As", "As", "As", "As", "Ga", "Ga", "Ga", "Ga", "Ga", "Ga", "As", "As", "As", "As", "As", "As", "In", "In", "In", "In", "In", "In", "As", "As", "As", "As", "As", "As", "Ga", "Ga", "Ga", "Ga", "Ga", "Ga", "As", "As", "As", "As", "As", "As", "In", "In", "In", "In", "In", "In", "As", "As", "Zr", "As", "As", "As", "As", "Ga", "Ga", "Zr", "Ga", "Zr", "Zr", "Ga", "Zr", "As", "As", "Zr", "As", "Zr", "Zr", "Zr", "Ga", "Ga", "Zr", "As", "Zr", "Zr", "In", "Zr", "In", "In", "In", "Zr", "Zr", "Zr", "Zr", "Zr", "Zr", "Zr", "Zr", "In", "In", "In", "In", "Zr", "Zr", "Zr", "Zr", "Zr", "Zr", "Zr", "Zr", "Zr", "Zr", "Zr", "Zr", "In", "In", "In", "In", "Zr", "Zr", "Zr", "Zr"], "cartesian_positions_angstrom": [[-4.628, 11.836, -16.43], [-6.605, 9.773, -16.375], [1.674, 5.548, -16.254], [-0.395, 3.512, -16.227], [-3.584, 6.578, -16.218], [-9.713, 12.866, -16.099], [-1.484, 8.632, -16.137], [-7.646, 14.904, -16.038], [-9.083, 10.238, -14.994], [-6.287, 7.204, -14.955], [0.162, 0.944, -14.872], [-2.975, 4.054, -14.875], [-4.26, 9.377, -14.382], [-6.678, 12.089, -14.045], [1.982, 3.373, -13.962], [-0.43, 5.799, -13.993], [-2.634, 7.294, -13.725], [-8.864, 13.687, -13.416], [-10.71, 11.481, -12.952], [-1.114, 9.507, -13.038], [-7.143, 9.266, -12.956], [-1.402, 2.479, -12.932], [0.3, 4.229, -11.923], [-3.638, 3.594, -11.981], [3.752, 4.404, -11.889], [-5.459, 13.381, -11.796], [-4.718, 7.859, -11.594], [-4.368, 10.977, -11.564], [-10.569, 14.439, -10.984], [-1.92, 6.204, -10.989], [-7.862, 12.443, -11.095], [-1.984, 9.387, -10.12], [-6.582, 9.707, -10.062], [-10.517, 11.251, -9.91], [2.011, 4.685, -9.655], [-2.067, 3.606, -9.564], [-8.579, 14.335, -8.936], [-3.945, 6.226, -8.852], [0.168, 2.06, -8.759], [-0.192, 6.281, -8.746], [-4.21, 10.416, -8.799], [-8.448, 10.46, -8.45], [-8.309, 8.248, -7.262], [-8.275, 12.544, -7.214], [-4.17, 4.246, -7.283], [-4.166, 8.267, -7.404], [0.021, -0.024, -7.352], [0.024, 4.174, -7.246], [-6.214, 12.477, -5.9], [-10.397, 12.459, -5.93], [-2.11, 8.323, -5.956], [-6.206, 8.299, -5.958], [2.122, 4.146, -5.937], [-2.075, 4.139, -5.92], [-6.231, 10.385, -4.323], [-10.385, 10.385, -4.323], [-2.077, 6.231, -4.323], [-6.231, 6.231, -4.323], [2.077, 2.077, -4.323], [-2.077, 2.077, -4.323], [-4.154, 10.385, -2.726], [-8.308, 10.385, -2.726], [0.0, 6.231, -2.726], [-4.154, 6.231, -2.726], [-8.308, 14.54, -2.726], [0.0, 2.077, -2.726], [-8.308, 8.308, -1.363], [-8.308, 12.462, -1.363], [-4.154, 4.154, -1.363], [-4.154, 8.308, -1.363], [0.0, 0.0, -1.363], [0.0, 4.154, -1.363], [-6.231, 12.462, 0.0], [-10.385, 12.462, 0.0], [-2.077, 8.308, 0.0], [-6.231, 8.308, 0.0], [2.077, 4.154, 0.0], [-2.077, 4.154, 0.0], [-6.231, 10.385, 1.597], [-10.385, 10.385, 1.597], [-2.077, 6.231, 1.597], [-6.231, 6.231, 1.597], [2.077, 2.077, 1.597], [-2.077, 2.077, 1.597], [-4.154, 10.385, 3.195], [-8.308, 10.385, 3.195], [0.0, 6.231, 3.195], [-4.154, 6.231, 3.195], [-8.308, 14.54, 3.195], [0.0, 2.077, 3.195], [-8.308, 8.308, 4.557], [-8.308, 12.462, 4.557], [-4.154, 4.154, 4.557], [-4.154, 8.308, 4.557], [0.0, 0.0, 4.557], [0.0, 4.154, 4.557], [-6.19, 12.29, 6.035], [-10.388, 12.582, 5.927], [-2.089, 8.258, 5.901], [-6.288, 8.176, 5.858], [2.117, 4.16, 5.997], [-2.042, 4.121, 5.97], [-2.159, 10.276, 7.508], [-10.195, 10.45, 7.281], [-1.903, 6.224, 7.518], [-6.35, 9.972, 7.664], [-1.88, 2.101, 7.645], [-10.23, 14.549, 7.647], [-4.139, 6.551, 8.876], [0.118, 6.233, 9.196], [-6.001, 12.343, 9.311], [-8.512, 10.686, 9.367], [-7.93, 14.39, 9.28], [-3.468, 10.772, 9.846], [0.168, 2.064, 9.559], [-3.422, 4.431, 10.08], [-5.12, 8.81, 9.843], [2.831, 3.682, 10.227], [-0.956, 4.232, 10.538], [-5.313, 6.134, 11.388], [-7.616, 8.985, 11.364], [-11.141, 12.024, 11.446], [-8.504, 12.915, 11.506], [-2.809, 7.562, 11.878], [-6.066, 11.632, 11.774], [-0.255, 6.793, 11.986], [1.851, 5.036, 12.176], [0.302, 2.318, 12.395], [-2.552, 4.925, 12.802], [-4.533, 9.508, 12.595], [-9.097, 10.785, 13.186], [-2.53, 11.494, 13.455], [3.378, 3.322, 13.555], [-7.211, 13.922, 13.726], [-1.812, 8.736, 14.231], [-5.196, 12.181, 14.317], [-10.505, 13.101, 14.297], [1.197, 5.727, 14.576], [-4.13, 6.874, 14.551], [-7.05, 9.868, 14.699], [-0.883, 3.638, 14.764], [-7.934, 12.576, 15.987], [-4.52, 9.4, 16.106], [-10.004, 10.51, 16.026], [-1.528, 6.281, 16.099], [-0.426, 0.96, 16.166], [-3.57, 4.245, 16.098], [1.688, 3.1, 16.165], [-6.701, 7.261, 16.265], [-2.013, 8.836, 17.763], [-5.244, 12.007, 17.63], [-8.276, 15.037, 17.832], [1.077, 5.756, 17.742], [-4.127, 6.796, 17.856], [-7.277, 9.881, 17.796], [-10.367, 12.976, 17.862], [-0.997, 3.67, 17.802], [-1.554, 6.264, 19.445], [-4.659, 9.367, 19.385], [-7.774, 12.432, 19.428], [1.565, 3.138, 19.402], [-3.61, 4.209, 19.428], [-6.733, 7.292, 19.45], [-9.834, 10.38, 19.416], [-0.491, 1.07, 19.422], [-4.096, 6.757, 21.158], [-7.258, 9.877, 21.122], [-10.332, 12.958, 21.106], [-1.058, 3.72, 21.081], [-2.018, 8.825, 20.984], [-5.191, 11.954, 20.924], [-8.286, 15.052, 20.946], [1.028, 5.789, 20.905]]}, "structure_relaxed_in_r2scan": {"lattice_angstrom": [[4.154, 4.154, 0.0], [-12.462, 12.462, 0.0], [-6.282, 3.769, 38.997]], "species": ["Zr", "Zr", "Zr", "Zr", "Zr", "Zr", "Zr", "Zr", "In", "In", "In", "In", "Zr", "Zr", "Zr", "Zr", "As", "As", "Zr", "Zr", "Zr", "Zr", "As", "As", "As", "As", "In", "Zr", "Zr", "Zr", "Zr", "In", "In", "In", "In", "In", "As", "As", "As", "As", "As", "As", "Ga", "Ga", "Ga", "Ga", "Ga", "Ga", "As", "As", "As", "As", "As", "As", "In", "In", "In", "In", "In", "In", "As", "As", "As", "As", "As", "As", "Ga", "Ga", "Ga", "Ga", "Ga", "Ga", "As", "As", "As", "As", "As", "As", "In", "In", "In", "In", "In", "In", "As", "As", "As", "As", "As", "As", "Ga", "Ga", "Ga", "Ga", "Ga", "Ga", "As", "As", "As", "As", "As", "As", "In", "In", "In", "In", "In", "In", "As", "As", "Zr", "As", "As", "As", "As", "Ga", "Ga", "Zr", "Ga", "Zr", "Zr", "Ga", "Zr", "As", "As", "Zr", "As", "Zr", "Zr", "Zr", "Ga", "Ga", "Zr", "As", "Zr", "Zr", "In", "Zr", "In", "In", "In", "Zr", "Zr", "Zr", "Zr", "Zr", "Zr", "Zr", "Zr", "In", "In", "In", "In", "Zr", "Zr", "Zr", "Zr", "Zr", "Zr", "Zr", "Zr", "Zr", "Zr", "Zr", "Zr", "In", "In", "In", "In", "Zr", "Zr", "Zr", "Zr"], "cartesian_positions_angstrom": [[-4.642, 11.899, -16.46], [-6.634, 9.834, -16.394], [1.687, 5.565, -16.244], [-0.366, 3.554, -16.235], [-3.565, 6.58, -16.261], [-9.704, 12.919, -16.115], [-1.485, 8.657, -16.143], [-7.655, 14.943, -16.087], [-9.101, 10.286, -14.971], [-6.232, 7.243, -14.94], [0.198, 0.996, -14.864], [-2.968, 4.089, -14.846], [-4.265, 9.452, -14.396], [-6.669, 12.135, -13.996], [2.034, 3.441, -13.953], [-0.406, 5.822, -13.948], [-2.643, 7.278, -13.794], [-8.882, 13.702, -13.425], [-10.702, 11.502, -12.905], [-1.271, 9.447, -12.976], [-7.127, 9.267, -12.97], [-1.419, 2.48, -12.91], [0.288, 4.188, -11.896], [-3.662, 3.599, -11.976], [3.77, 4.41, -11.862], [-5.465, 13.379, -11.771], [-4.684, 7.845, -11.662], [-4.324, 10.948, -11.588], [-10.546, 14.472, -11.01], [-1.966, 6.16, -10.986], [-7.88, 12.439, -11.052], [-2.046, 9.312, -10.078], [-6.581, 9.675, -10.101], [-10.527, 11.243, -9.907], [2.037, 4.645, -9.573], [-2.049, 3.605, -9.52], [-8.555, 14.351, -8.887], [-3.995, 6.193, -8.851], [0.194, 2.064, -8.737], [-0.192, 6.275, -8.743], [-4.241, 10.387, -8.771], [-8.446, 10.449, -8.458], [-8.31, 8.228, -7.273], [-8.242, 12.522, -7.216], [-4.185, 4.229, -7.282], [-4.191, 8.245, -7.411], [0.035, -0.029, -7.341], [0.022, 4.174, -7.236], [-6.2, 12.473, -5.888], [-10.373, 12.457, -5.926], [-2.133, 8.315, -5.949], [-6.22, 8.299, -5.946], [2.126, 4.149, -5.928], [-2.081, 4.141, -5.917], [-6.231, 10.385, -4.323], [-10.385, 10.385, -4.323], [-2.077, 6.231, -4.323], [-6.231, 6.231, -4.323], [2.077, 2.077, -4.323], [-2.077, 2.077, -4.323], [-4.154, 10.385, -2.726], [-8.308, 10.385, -2.726], [0.0, 6.231, -2.726], [-4.154, 6.231, -2.726], [-8.308, 14.54, -2.726], [0.0, 2.077, -2.726], [-8.308, 8.308, -1.363], [-8.308, 12.462, -1.363], [-4.154, 4.154, -1.363], [-4.154, 8.308, -1.363], [0.0, 0.0, -1.363], [0.0, 4.154, -1.363], [-6.231, 12.462, 0.0], [-10.385, 12.462, 0.0], [-2.077, 8.308, 0.0], [-6.231, 8.308, 0.0], [2.077, 4.154, 0.0], [-2.077, 4.154, 0.0], [-6.231, 10.385, 1.597], [-10.385, 10.385, 1.597], [-2.077, 6.231, 1.597], [-6.231, 6.231, 1.597], [2.077, 2.077, 1.597], [-2.077, 2.077, 1.597], [-4.154, 10.385, 3.195], [-8.308, 10.385, 3.195], [0.0, 6.231, 3.195], [-4.154, 6.231, 3.195], [-8.308, 14.54, 3.195], [0.0, 2.077, 3.195], [-8.308, 8.308, 4.557], [-8.308, 12.462, 4.557], [-4.154, 4.154, 4.557], [-4.154, 8.308, 4.557], [0.0, 0.0, 4.557], [0.0, 4.154, 4.557], [-6.191, 12.338, 6.014], [-10.388, 12.636, 5.922], [-2.086, 8.266, 5.894], [-6.282, 8.18, 5.852], [2.096, 4.204, 5.928], [-2.045, 4.12, 5.957], [-2.135, 10.284, 7.528], [-10.21, 10.518, 7.319], [-1.898, 6.226, 7.515], [-6.245, 9.99, 7.671], [-1.853, 2.092, 7.66], [-10.237, 14.651, 7.649], [-4.117, 6.546, 8.878], [0.126, 6.198, 9.183], [-5.95, 12.422, 9.271], [-8.42, 10.662, 9.332], [-7.888, 14.346, 9.359], [-3.447, 10.7, 9.869], [0.139, 1.998, 9.618], [-3.406, 4.399, 10.059], [-5.131, 8.724, 9.849], [2.814, 3.558, 10.261], [-0.973, 4.204, 10.512], [-5.308, 6.056, 11.432], [-7.666, 8.947, 11.36], [-11.103, 12.112, 11.386], [-8.451, 12.832, 11.497], [-2.785, 7.542, 11.865], [-6.053, 11.546, 11.706], [-0.25, 6.749, 11.97], [1.81, 5.008, 12.142], [0.252, 2.32, 12.399], [-2.543, 4.887, 12.844], [-4.574, 9.466, 12.555], [-9.185, 10.748, 13.178], [-2.574, 11.417, 13.474], [3.392, 3.341, 13.494], [-7.279, 13.856, 13.766], [-1.813, 8.679, 14.264], [-5.241, 12.157, 14.258], [-10.499, 13.115, 14.309], [1.179, 5.683, 14.588], [-4.172, 6.862, 14.547], [-7.089, 9.829, 14.648], [-0.875, 3.565, 14.789], [-7.918, 12.524, 16.072], [-4.524, 9.45, 16.089], [-9.979, 10.462, 16.059], [-1.55, 6.224, 16.083], [-0.454, 0.924, 16.201], [-3.54, 4.222, 16.1], [1.714, 3.098, 16.188], [-6.734, 7.27, 16.29], [-2.007, 8.823, 17.716], [-5.238, 12.013, 17.683], [-8.264, 15.024, 17.847], [1.079, 5.714, 17.734], [-4.153, 6.827, 17.83], [-7.255, 9.886, 17.816], [-10.37, 12.974, 17.923], [-0.972, 3.604, 17.831], [-1.559, 6.254, 19.365], [-4.638, 9.364, 19.376], [-7.74, 12.454, 19.489], [1.56, 3.12, 19.446], [-3.606, 4.202, 19.362], [-6.714, 7.274, 19.458], [-9.791, 10.404, 19.428], [-0.508, 1.049, 19.481], [-4.078, 6.739, 21.15], [-7.222, 9.874, 21.15], [-10.323, 12.966, 21.15], [-1.083, 3.728, 21.085], [-2.005, 8.803, 20.944], [-5.143, 11.944, 20.928], [-8.275, 15.061, 20.989], [0.989, 5.804, 20.87]]}}], "notes_on_the_results": {"notes": ["at electron barriers under 0.17 eV the Fermi level is inside r²SCAN's own conduction band, whose electrons may hold the barrier up", "in all of its cells the two crystals have mixed, so the interface isn't abrupt: the barrier there is that of the mixed layer found, and not of the contact's own crystal and face, and the interface energy includes the heat of that reaction, as far as this thin cell and short search let it go", "the search could add or remove atoms at the chemical potentials given, as if from a reservoir, and the interface energy includes what that gained; had the two crystals been their only source, with pure elements left over or the alloy's proportions shifted, the same cells would give −0.21 J/m², or less if those elements reacted in turn", "along (001) this ordered alloy is a stack of pure planes, and the search tried only three of each face's four endings, so which parent compound's layer meets the contact, and a surplus of up to a plane, may come from that limit or from only a slight preference", "the calculated gap is 0.2 to 0.4 eV narrower than the measured one"]}, "run_times": ["structure search with the learned potential PET-MAD, 5 runs (125 to 178 atoms): 539 to 852 s each on 16 vCPUs (AMD EPYC).", "r²SCAN relaxation in our DFT code (144 atoms): 506 s on 16 vCPUs (AMD EPYC).", "r²SCAN single point in our DFT code (144 atoms): 660 s on 60 vCPUs (Intel Xeon).", "r²SCAN relaxation in our DFT code, 2 runs (173 to 178 atoms): 316 to 753 s each on 60 vCPUs (Intel Xeon).", "r²SCAN single point in our DFT code, 2 runs (173 to 178 atoms): 184 to 230 s each on 60 vCPUs (Intel Xeon)."]}